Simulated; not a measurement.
{"formula": "CsYTe3O8", "space_group": "R-3", "property": "a U for most anions' p and metals' d shells, and the gap", "method": {"name": "ACBN0, starting from the crystal as relaxed in r²SCAN", "program": "Octopus 16.4; Quantum ESPRESSO 7.5", "run_in": "PBEsol+U by ACBN0", "as_run": ["Octopus calculated a U, less its J, for each shell below, from its own orbitals and occupations by ACBN0, self-consistently in PBEsol, without spin or spin–orbit coupling and with no atom moved."], "by_quantity": ["band gap: PBEsol with ACBN0's U's"], "in_general": "ACBN0 gives most anions' p shells and most metals' filled or filling d shells a U, from their Hartree–Fock energy, self-consistently in PBEsol without spin–orbit coupling. Its orbitals aren't orthogonalised, which can change gaps by 1 eV. A magnet starts from its ground state's order, and its orbitals' states aren't searched. On 67 crystals, four magnetic, our tests missed measured gaps by 0.5 eV on average, and by up to 2.4. Octopus calculates the U's and the bands, and Quantum ESPRESSO checks the gap with the same U's. Our own scripts read the gaps from them."}, "notes": ["Octopus calculated a U, less its J, for each shell below, from its own orbitals and occupations by ACBN0, self-consistently in PBEsol, without spin or spin–orbit coupling and with no atom moved.", "The band edges were sought on the k-mesh, and at the ground state's own edges and nearest valleys."], "values": {"band_gap_by_ACBN0_in_eV": 4.17, "mean_U_of_the_most_electronegative_anion's_p_shell_by_ACBN0_in_eV": 6.2}, "structure": {"cell": {"a": 7.341, "c": 29.149}, "sites": [["Cs", "6c", 0, 0, 0.1422], ["Y", "3a", 0, 0, 0], ["Y", "3b", 0, 0, 0.5], ["Te", "18f", 0.0011, 0.4972, 0.9402], ["O", "6c", 0, 0, 0.261], ["O", "6c", 0, 0, 0.383], ["O", "18f", 0.0062, 0.2486, 0.9515], ["O", "18f", 0.0413, 0.5244, 0.1227]], "relaxed_in": "r²SCAN", "starting_structure": "a measured one from the Crystallography Open Database"}, "notes_on_the_results": {"notes": ["Hubbard U: Y1 4d 0.06, Y2 4d 0.06, O1 2p 6.02, O2 2p 6.04, O3 2p 6.21, O4 2p 6.27 and Te 5p 0.40 eV. No other shell gets one. A state counts towards a U by its share on that shell, so the U is smaller, often by half, where the shell's band mixes with another.", "Band gap: those U's give 4.17 eV (Quantum ESPRESSO, which checks it, gives 4.17 eV). It is indirect, and the least direct one is 4.23 eV. In plain PBEsol, on the same structure, the gap is 3.37 eV."]}, "run_times": {"this_calculation": ["Octopus, PBEsol ACBN0 self-consistent DFT+U ground state with a second run without U (26 atoms, 2×2×2 k-mesh, 44×62×44 real-space grid): 74 min on 16 vCPUs (AMD EPYC)."]}}